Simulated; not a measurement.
{"formula": "Ba3Fe2TiO9", "space_group": "P-3m1", "property": "orbital make-up of the electronic states", "method": {"name": "r²SCAN+U (U = 2.5 eV on Fe and 1.4 eV on Ti), with Löwdin's projections of the states", "program": "our DFT code", "known_error": "In our tests on eleven compounds of Cr to Ni, VASP's U, which acts on other orbitals than our DFT code's, gave the d states 1 to 9 points more of the valence edge, in one made the lowest empty state another band's, and moved the d states' centre up by up to 0.4 eV and the anion's p down by up to 0.6 in the five where those were compared, while another choice of orbitals often changes a share by 10 to 60% of itself."}, "notes": ["Our DFT code projects the states on free atoms' orbitals, made orthogonal by Löwdin's method, and our own script averages over energy, so counts and shares are approximate.", "A shell's centre is the mean energy of the middle 80% of its filled states, over all its element's atoms, and its marks are the means around their 10% and 90% points. Its count includes its share of the bonds, so a formally empty shell has one too.", "What a shell has below the lowest energy that is counted, as in the 2s bands of N, O and F, is left out, so its count can be short.", "Energies are from the valence-band top, and states are counted down to −12 eV, or −17 for Ba 5p. A shell may have gaps between its marks, so its centre is a mean and needn't be a level. Weight in a distant band can pull a mark far out, and the centre too.", "The U lowers the filled states of the shell that it acts on and raises the empty ones, so these figures depend on its size.", "The shares of the highest filled and the lowest empty state are means over any states that are degenerate with them. Those within 0.3 eV can differ, since a flatter band nearby can outweigh that state.", "The rest of the states lies in shells that aren't named, such as most elements' outer s, or in no orbital, as between the atoms. Most metals' empty p shells aren't projected on, so their neighbours' counts and shares take in part of that weight.", "The empty d shell of Ba is projected on for the shares, and not for the counts.", "The d shell of Ba is wide enough to take in part of the neighbours' states, so its weight in the filled states can be too high.", "These states are calculated without spin–orbit coupling, which would split Ba 5p.", "The remaining notes are on the crystal's structure and ground state.", "In our tests on oxides, the gap in r²SCAN with a U missed measured ones by 0.5 eV on average, and was about as often too wide as too narrow.", "r²SCAN+U can choose the wrong magnetic order, or give one to a crystal that really has none."], "structure": {"cell": {"a": 5.699, "c": 13.916}, "sites": [["Ba", "2c", 0, 0, 0.2451], ["Ba", "2d", "1/3", "2/3", 0.0888], ["Ba", "2d", "1/3", "2/3", 0.4049], ["Fe", "1a", 0, 0, 0], ["Fe", "1b", 0, 0, 0.5], ["Fe", "2d", "1/3", "2/3", 0.8442], ["Ti", "2d", "1/3", "2/3", 0.6506], ["O", "6i", 0.1709, 0.8291, 0.9185], ["O", "6i", 0.1684, 0.8316, 0.5841], ["O", "6i", 0.4801, 0.5199, 0.7571]], "relaxed_in": "r²SCAN+U (U = 2.5 eV on Fe and 1.4 eV on Ti)", "starting_structure": "a calculated one from the Materials Project"}, "values": {"filled_shells": {"Ba 5p": {"electrons_per_atom": 5.9, "centre_eV": -10.44, "lower_mark_eV": -11.0, "upper_mark_eV": -8.8}, "Fe 3d": {"electrons_per_atom": 5.6, "centre_eV": -5.71, "lower_mark_eV": -6.8, "upper_mark_eV": -2.2}, "Ti 3d": {"electrons_per_atom": 2.0, "centre_eV": -3.09, "lower_mark_eV": -4.8, "upper_mark_eV": -1.7}, "O 2p": {"electrons_per_atom": 5.1, "centre_eV": -2.2, "lower_mark_eV": -4.7, "upper_mark_eV": -0.6}}, "shares_within_0.3_eV_of_the_valence_band_top_percent": {"O 2p": 94, "Fe 3d": 2, "Ba 5d": 1, "the rest": 2}, "shares_within_0.3_eV_of_the_conduction_band_bottom_percent": {"O 2p": 60, "Fe 3d": 28, "Ba 5d": 3, "Ti 3d": 1, "the rest": 8}, "shares_of_the_highest_filled_state_percent": {"O 2p": 99, "the rest": 1}, "shares_of_the_lowest_empty_state_percent": {"O 2p": 57, "Fe 3d": 29, "Ba 5d": 2, "Ti 3d": 1, "the rest": 10}, "other_spins_edge_below_the_valence_band_top_eV": 0.23, "other_spins_edge_above_the_conduction_band_bottom_eV": 0.71, "top_and_bottom_have_opposite_spins": true}, "ground_state": {"method": "r²SCAN+U", "program": "our DFT code", "energy_above_hull_meV_per_atom": 15, "magnetic_order": "ferrimagnetic"}, "notes_on_the_results": {"notes": ["The highest energy at which Ba 5p holds most of the states is −9.85 eV, and the next band begins 2.80 eV above that.", "The remaining notes are on the crystal's structure and ground state.", "Another structure of this formula, one from the Materials Project in space group P6_3mc, lies 5 meV per atom below the crystal."]}, "run_times": {"this_property": ["Our DFT code, r²SCAN+U single point with density of states, 2 runs (30 atoms, 108 k-points, 484-point k-mesh for the density of states, spin-polarised): 68 s each on 16 vCPUs (AMD EPYC).", "Of these, the runs added for the analysis of the shells (methods run: r²SCAN+U) used 18 vCPU-minutes.", "Of these, the runs added for the analysis of the band edges (methods run: r²SCAN+U) used 18 vCPU-minutes.", "A calculation may also rest on runs that weren't added for it."]}}